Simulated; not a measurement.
{"fragment": "Rh(CH3C(O)CHC(CH2)O)(C2H4)2", "formula": "RhC9H14O2", "covered_by": "Si*, 25 in the cell, or 15.9 a nm²", "face": "Rh(111)", "about": "Part of a network of reactions for the thermal atomic layer deposition of Rh on itself. The slab was cut from the crystal at rev-vdW-DF2's lattice (a = 3.811 Å), and is 6.6 Å thick, with its lowest 50% of atoms held. In rev-vdW-DF2's tests of this slab with Cl, CO and an adatom, a finer k-mesh than the energies' moved an energy of adsorption by up to 0.01 eV (0.6%), a wider cell (where the site was the same) by 0.04 eV (2.1%), and more held layers by 0.06 eV (3.0%), where the percentages are of those energies' mean size. The clean slab has no moment in rev-vdW-DF2, but r²SCAN+rVV10 has a magnetic state that is 3 meV an atom lower, which isn't used.", "method": "Plane-wave PAW DFT in our DFT code. rev-vdW-DF2 made the structures and vibrations, from starts that learned potentials proposed, and r²SCAN+rVV10, optB88-vdW and RPBE are single points on those structures. optB88-vdW is close kin to rev-vdW-DF2, so their agreement shows little. RPBE has no dispersion, so it binds large fragments too weakly, to the slab and to each other. A star marks what is adsorbed. Energies are electronic, with no zero-point energy unless they say so. PET-MAD ran with D3 dispersion. The slab is Rh100, with its lowest 50 atoms held, in a cell of 1.57 nm² by 27.5 Å, with a dipole correction. Its k-mesh is 2×2 shifted for structures and 3×3 for energies, which are extrapolated from a Gaussian smearing of 0.2 eV. Each energy had a search for lower electronic states. rev-vdW-DF2's also tested for a magnet, and the other methods have spin only where it found one. In a bond or a structure the slab's atoms are marked (s) and the layer's (l), and z is from the slab's highest atom under the layer alone. Atoms count as bonded within 1.22 times the sum of their covalent radii plus 0.1 Å, and hollows of different stacking aren't told apart. Wavenumbers are with the slab held still, so by the reduced mass the stretch of a bond to one of its atoms is too low, by up to about half where that atom is much the lighter. The layer is held still too, so the stretch of a heavy atom's bond to one of its light atoms can be several times too low. The layer serves as the surface. Its atoms stay near their places in the lowest arrangement found in which all touch the slab, and none of the slab's moves by over about 1.8 Å. Each energy is taken against that layer alone. Whatever the equation names is added to the whole layer. Whether such a layer would form, or last at a process's temperature, isn't tested here.", "the_layer_alone_in_rev-vdW-DF2": {"copies_by_their_bonds": {"Si to 3 Rh": 25}, "contacts_of_bonding_length_between_copies": {"Si–Si": 75}}, "known_errors": ["Against 9 binding energies of H, O and small molecules on Ru, Rh and Ir, derived from measurements, the mean absolute error was 0.33 eV (29% of the mean size) in rev-vdW-DF2, 0.49 (43%) in r²SCAN+rVV10, 0.33 (29%) in optB88-vdW and 0.29 (25%) in RPBE. In rev-vdW-DF2, all of them were too strong. RPBE's error is mostly that of NH₃ and two alkanes, which it binds too weakly or not at all. In rev-vdW-DF2, 7 differences between them of over 0.2 eV (0.61 on average) were 25% off, and 100% had the right sign. So rev-vdW-DF2 missed our pass mark (0.2 eV and 25%, with differences under 50% off and 85% right in sign). Trends between faces are barely tested. No measured case had a halogen, a precursor or a large ligand, or was on Mo or a compound.", "In all 26 whole reactions that were checked against tabulated enthalpies (of metal halides, carbonyls and RuO₄), all four methods put the way from the gaseous precursor to the film too far uphill, by a mean 1.6 to 1.9 eV a molecule (47% to 57% of the mean size). Their spread doesn't show this error, and how it's shared among the steps is unknown.", "That check is of clean faces. Among spectators only two values were checked, water's binding among O on Ru and CO's barrier to burning among O on Rh (with 0.44 of a layer, against the measured 0.5), and the mean absolute error was 0.18 eV (20% of the mean size) in rev-vdW-DF2, 0.33 (37%) in r²SCAN+rVV10, 0.18 (21%) in optB88-vdW and 0.27 (30%) in RPBE. These are too few for a pass.", "A lower arrangement may exist. A fragment that is no step's reactant has seldom had such a start.", "Of 161 random states and tops on covered faces, a search twice as long from another seed found one lower by over 0.1 eV for 29 (18%), by 1.12 eV at most, and only a higher one for 25. It found one for 1 of the 2 that had none.", "In 14 random cases with no spin in the narrower cells, VASP's r²SCAN+rVV10 gave the saddles' heights over their two ends within 0.008 eV of this program's on average (1.0% of their mean size), and 0.04 eV at worst."], "search": "The learned potential PET-MAD relaxed 112 starts, and then 96 changes to the lowest. Another learned potential relaxed the lowest again, with more starts. DFT relaxed 4 of the proposed structures.", "reaction": "Rh(solid) + 9 CH4(g) + 2 H2O(g) → Rh(CH3C(O)CHC(CH2)O)(C2H4)2* + 13 H2(g)", "its_energy_eV": {"covered": {"rev-vdW-DF2": 8.19, "r²SCAN+rVV10": 8.41, "optB88-vdW": 7.95, "RPBE": 12.04, "range": "4.09 eV, 45% of their mean size (0.46 eV without RPBE)", "signs": "agree"}, "clean": {"rev-vdW-DF2": 7.8, "r²SCAN+rVV10": 8.25, "optB88-vdW": 7.59, "RPBE": 11.92}}, "rise_from_the_clean_face_eV": {"rev-vdW-DF2": 0.39, "r²SCAN+rVV10": 0.17, "optB88-vdW": 0.35, "RPBE": 0.12, "range": "0.27 eV, 105% of their mean size (0.22 eV without RPBE)", "signs": "agree"}, "in_rev-vdW-DF2": {"bonded": "Rh to 3 Si; C to 1 Si (×3); O to 1 Si; O to 2 Si", "bonded_on_the_clean_face": "Rh to 3 Rh; C to 3 Rh; H to 1 Rh; C to 1 Rh (×2); O to 1 Rh", "bonds_to_the_slab_Å": {"Rh1–Si(l)": [2.36, 2.39, 2.94], "C11–Si(l)": [1.94], "C14–Si(l)": [1.94], "C17–Si(l)": [1.99], "O18–Si(l)": [1.7], "O26–Si(l)": [1.88, 1.93]}, "own_bonds_Å": {"Rh1–C2": 2.27, "Rh1–C5": 2.29, "C2–C5": 1.38, "Rh1–C8": 2.04, "C8–C11": 1.5, "C14–C17": 1.51, "Rh1–O18": 2.23, "C17–O18": 1.5, "C17–C19": 1.49, "C19–C21": 1.35, "C21–C22": 1.48, "C21–O26": 1.38}, "bader_charge_e": -3.52, "bader_charges_e": {"Rh1": 0.0, "C2": -0.1, "C5": -0.08, "C8": -0.1, "C11": -0.61, "C14": -0.6, "C17": -0.17, "O18": -1.26, "C19": -0.01, "C21": 0.43, "C22": 0.04, "O26": -1.43}, "work_function_eV": {"the_layer_alone": 5.15, "with_it": 3.96}, "structure_Å": "Rh1 0.00 0.00 3.86; C2 -1.03 0.29 5.86; H3 -0.24 0.11 6.60; H4 -1.87 -0.41 5.87; C5 -1.13 1.48 5.19; H6 -0.43 2.30 5.37; H7 -2.04 1.75 4.66; C8 1.76 0.69 4.64; H9 2.29 -0.26 4.81; H10 1.54 1.15 5.63; C11 2.60 1.64 3.83; H12 2.28 2.68 4.00; H13 3.67 1.59 4.11; C14 -2.70 -3.47 3.72; H15 -3.38 -2.91 4.38; H16 -2.62 -4.50 4.07; C17 -1.35 -2.79 3.61; O18 -1.72 -1.35 3.42; C19 -0.41 -2.89 4.76; H20 -0.75 -2.82 5.79; C21 0.90 -3.12 4.48; C22 2.05 -3.28 5.39; H23 2.84 -2.54 5.15; H24 1.74 -3.16 6.44; H25 2.51 -4.28 5.26; O26 1.17 -3.25 3.13; Si(l) -0.35 1.47 2.01; Si(l) -1.94 -0.83 1.82; Si(l) 1.04 -0.82 1.91; Si(l) 2.51 1.43 1.90; Si(l) -3.41 -3.48 1.91; Si(l) -0.37 -3.39 1.98; Si(l) 2.54 -3.46 1.86"}, "notes": ["Rh(CH3C(O)CHC(CH2)O)(C2H4)2* is bound differently on the clean face (Rh to 3 Rh; C to 3 Rh; H to 1 Rh; C to 1 Rh (×2); O to 1 Rh), so the two faces' values are of unlike states."], "run_times": ["a search for a fragment's layers with the learned potential PET-MAD (133 atoms): 6,800 s on 16 vCPUs (Intel Xeon).", "anneals by molecular dynamics, and relaxations with a learned potential, and not DFT (125 atoms): 88 s on one shared H100.", "relaxations with a learned potential, and not DFT, 2 runs (125 to 151 atoms): 2 to 39 s each on one shared H100.", "rev-vdW-DF2 relaxation of a slab in our DFT code, 8 runs (125 to 151 atoms): 75 to 761 s each on 16 vCPUs (AMD EPYC, Intel Xeon).", "rev-vdW-DF2 single point on a slab in our DFT code, with a search for lower electronic states, 3 runs (125 atoms): 78 to 1,546 s each on 16 vCPUs (AMD EPYC, Intel Xeon).", "a search for a fragment's poses with the learned potential PET-MAD (151 atoms): 1,557 s on 16 vCPUs (AMD EPYC).", "r²SCAN+rVV10 single point on a slab in our DFT code, with a search for lower electronic states, 2 runs (125 to 151 atoms): 351 to 596 s each on 16 vCPUs (AMD EPYC).", "optB88-vdW single point on a slab in our DFT code, with a search for lower electronic states, 2 runs (125 to 151 atoms): 103 to 330 s each on 16 vCPUs (AMD EPYC, Intel Xeon).", "RPBE single point on a slab in our DFT code, with a search for lower electronic states, 2 runs (125 to 151 atoms): 122 to 135 s each on 16 vCPUs (Intel Xeon).", "a run of our DFT code that needed more memory, 2 runs (151 atoms): 356 to 477 s each on 16 vCPUs (AMD EPYC).", "rev-vdW-DF2 single point on a slab in our DFT code, with a search for lower electronic states, 2 runs (151 atoms): 782 to 860 s each on 32 vCPUs (Intel Xeon).", "rev-vdW-DF2 force constants of an adsorbate by finite differences in our DFT code, 5 runs (151 atoms): 1,420 to 1,868 s each on 16 vCPUs (AMD EPYC)."]}